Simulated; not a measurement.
{"material": "amorphous SiO₂/largely crystalline HfO₂ with an oxide layer of 75% Ge and 25% Ce", "family": "dipole layers between amorphous silica and largely crystalline hafnia", "design": {"dopant": "Ge", "codopant": "Ce", "share": 25}, "added_cations_1e14_per_cm2": {"Ce": 1.81, "Ge": 5.44}, "method": "Learned potentials made this structure. NEP89 quenched the two films, and PET-MAD relaxed them, and then, with every mass set to 25 u, melted the middle of the stack at 5000 K, held it at 3200 K for 4.5 ps, cooled it to 1400 K in 9 ps and then to 100 K, and relaxed it. r²SCAN at 500 eV (PAW, Γ point, dipole correction) then relaxed it for up to 12 steps, towards 0.12 eV/Å. Atoms tagged 0 stayed where the potentials put them, and those tagged 2 moved as one body. The undoped stacks' and crystalline oxides' values were calculated beforehand in the DFT code, with the same PAW files. A threshold shift is the vacuum step of a blank, which is the same stack with a layer of HfO₂, less this stack's.", "check_against_measurements": "This method missed its check: for six elements, differences between mean shifts were 0.32 V off, where 0.25 was allowed and predicting no change gives 0.44. That supports a large change's direction, and not its size. The other quantities are unchecked. No measured shift was compared for Ce. No measured shift was compared for Ge.", "limits": "There is no silicon channel, gate metal or fixed charge, and the layer was put at the interface by hand. The potentials have no explicit long-range electrostatics. PET-MAD's energies favour large dipoles more than r²SCAN's do, so it probably exaggerates differences between layers. The slab's free faces can set its gap. The melt's height is fixed by an assumed volume for each oxide, which the added thickness mostly repeats.", "note": "This is one small glass. Its step scatters from glass to glass by 0.6 to 1.2 V, depending on the layer, so only the mean of many is a prediction. A state's shares are as the DFT code divides it among the atoms, and another division would give other shares.", "zero_of_the_shifts": "The blank only adds HfO₂ to HfO₂, which should shift nothing, yet its vacuum step lies 0.26 ± 0.05 V from that of the stack with no layer, for an unknown cause. So the zero of these shifts is unsure by about that much, and those from the blank were mostly more negative than the measured ones.", "threshold_shift_of_all_cells_V": {"mean": -0.281, "standard_error": 0.07, "cells": 121, "mean_from_the_stack_with_no_layer": -0.006}, "left_out_of_the_mean_because": "the gap was under 0.2 eV", "r2SCAN": {"vacuum_step_hafnia_less_silica_eV": -3.755, "slab_gap_eV": 0.026, "highest_filled_state_shares": {"Si": 0.04, "O": 0.96, "Hf": 0.0, "Ce": 0.0, "Ge": 0.0}, "lowest_empty_state_shares": {"Si": 0.0, "O": 0.03, "Hf": 0.0, "Ce": 0.97, "Ge": 0.0}, "threshold_shift_V": 3.133, "largest_force_left_eV_per_angstrom": 0.12, "dopants": {"Ce": {"effective_coordination_number": 3.68, "oxygen_bond_angstrom": 2.154, "share_of_its_oxygens_on_Si": 0.44, "share_of_its_oxygens_on_Hf": 0.22}, "Ge": {"effective_coordination_number": 4.06, "oxygen_bond_angstrom": 1.761, "share_of_its_oxygens_on_Si": 0.32, "share_of_its_oxygens_on_Hf": 0.45}}, "Si_O_Si_bridges": 40, "oxygens_on_one_Si": 17, "O_O_bonds": 0}, "structure_from_the_learned_potentials": {"cell_angstrom": [10.5, 10.5, 30.0], "elements": "Si O O Si Si O O O O Si O O O Si O Si O Si O O O O Si O Si Si Si Si O O Si O O O Si Si Si Si O O O O Si O O O Si O O O O O O O O Si O O O O O O O O O Si O Si O Si O Si O O O Hf O O Hf O Hf Hf Hf O O Hf Hf O Hf O O O Hf O Hf O O O O O Hf Hf O O Hf O Hf O O O O O O Hf Hf O O Hf O O O O O Hf O Hf O O O Hf O Hf O O O Hf Hf O O Hf O O O O O O O O O Ce Ge O Ge O O Ge O Ge O O O O Ce O Ge O O Ge", "tags": "011110101110101011011100011100110011010010000101001111111101111000100001212211212121211222211211112122212211112111122122121122222212211212112121111111111111111111111111", "positions_angstrom": [[6.169, 8.598, 8.842], [0.577, 1.72, 12.466], [9.734, 3.288, 9.756], [9.499, 1.683, 12.082], [6.334, 4.888, 11.868], [3.147, 6.063, 7.083], [3.899, 0.671, 15.714], [7.966, 6.501, 6.34], [5.386, 8.303, 10.221], [5.656, 9.739, 19.373], [2.486, 6.562, 14.093], [3.481, 0.656, 8.503], [7.028, 4.872, 13.358], [1.668, 5.991, 7.773], [8.898, 1.591, 16.378], [1.436, 3.488, 6.474], [10.399, 10.378, 15.2], [1.786, 2.612, 13.128], [7.749, 8.847, 9.034], [1.497, 6.732, 11.875], [5.003, 1.314, 10.531], [7.754, 9.832, 14.975], [9.06, 3.06, 6.82], [9.16, 4.525, 7.464], [2.323, 1.757, 8.69], [9.115, 4.269, 10.862], [3.133, 8.044, 13.811], [0.675, 6.749, 10.471], [2.502, 4.258, 5.461], [5.231, 5.897, 5.683], [9.324, 8.375, 9.01], [6.671, 8.798, 12.51], [0.892, 1.212, 9.212], [1.892, 6.64, 9.253], [5.419, 7.951, 11.777], [1.288, 5.817, 13.215], [6.396, 6.218, 6.827], [8.928, 0.094, 15.828], [6.425, 4.864, 7.764], [9.197, 1.808, 7.853], [5.662, 6.368, 11.856], [5.918, 7.503, 7.683], [6.14, 3.351, 7.187], [2.119, 2.193, 7.138], [5.834, 2.175, 8.257], [3.022, 2.827, 9.797], [3.899, 4.96, 6.11], [0.348, 7.904, 15.954], [10.445, 3.09, 5.879], [4.702, 3.563, 6.438], [4.833, 3.133, 14.811], [3.182, 2.249, 12.362], [10.164, 5.491, 10.835], [1.934, 9.119, 14.164], [3.972, 8.3, 12.453], [4.1, 2.594, 11.044], [5.145, 3.808, 11.466], [9.215, 0.981, 10.628], [7.493, 2.953, 6.305], [4.235, 8.332, 14.982], [6.36, 1.324, 16.39], [10.08, 9.357, 8.038], [1.607, 4.232, 13.01], [9.209, 6.753, 8.671], [0.376, 6.528, 6.852], [5.028, 0.92, 8.921], [10.281, 8.118, 10.368], [9.854, 1.72, 9.335], [5.696, 10.062, 8.421], [9.309, 6.097, 7.223], [1.32, 4.409, 7.834], [1.047, 9.279, 15.508], [7.418, 9.994, 22.721], [5.222, 0.706, 20.067], [2.165, 2.259, 24.487], [5.669, 3.63, 23.012], [2.101, 6.248, 17.398], [9.148, 0.784, 20.733], [3.92, 6.214, 24.114], [2.392, 6.051, 20.354], [2.168, 3.629, 23.014], [2.052, 9.944, 19.106], [9.168, 8.88, 23.014], [7.268, 10.451, 19.35], [5.671, 5.068, 24.538], [7.386, 1.763, 20.419], [0.541, 7.112, 20.522], [7.417, 7.468, 22.53], [0.42, 6.215, 24.114], [0.415, 7.467, 22.53], [9.168, 7.51, 24.487], [5.864, 8.64, 20.652], [2.361, 1.503, 16.452], [5.67, 10.319, 24.537], [2.083, 4.555, 18.787], [4.592, 5.672, 15.885], [9.226, 5.965, 20.747], [9.136, 3.308, 20.79], [2.165, 7.509, 24.489], [2.072, 0.722, 20.736], [2.167, 8.879, 23.016], [7.42, 6.215, 24.114], [3.913, 7.467, 22.531], [9.073, 3.261, 12.186], [0.418, 0.966, 24.112], [0.418, 9.993, 22.724], [0.37, 1.967, 20.388], [5.656, 6.074, 20.863], [0.275, 0.443, 18.886], [0.458, 8.256, 18.734], [0.414, 2.217, 22.528], [4.517, 6.275, 18.673], [10.305, 5.903, 13.909], [9.227, 4.564, 19.131], [7.507, 6.975, 20.504], [9.168, 10.318, 24.538], [3.912, 2.217, 22.528], [5.618, 4.632, 19.334], [0.42, 4.744, 22.725], [2.169, 10.318, 24.538], [1.963, 3.318, 20.835], [5.666, 2.26, 24.483], [5.731, 3.676, 17.466], [3.973, 7.302, 20.415], [2.171, 5.067, 24.539], [3.919, 0.966, 24.112], [9.166, 2.26, 24.483], [3.919, 4.744, 22.724], [5.666, 7.51, 24.486], [9.169, 3.631, 23.012], [7.922, 3.985, 15.993], [7.419, 0.967, 24.111], [3.918, 9.993, 22.724], [7.847, 2.761, 18.649], [3.826, 3.705, 19.317], [5.668, 8.881, 23.013], [3.649, 2.006, 20.366], [7.414, 2.219, 22.527], [5.838, 3.2, 20.808], [9.196, 9.746, 19.316], [9.17, 5.069, 24.538], [9.285, 8.53, 20.909], [7.419, 4.746, 22.722], [2.952, 1.203, 18.475], [0.44, 3.263, 18.726], [7.422, 5.442, 19.048], [7.061, 7.203, 16.038], [8.767, 9.596, 17.164], [2.874, 3.522, 16.937], [8.382, 5.621, 14.824], [4.465, 4.02, 16.267], [8.568, 0.751, 13.036], [7.18, 10.229, 13.349], [8.058, 7.948, 18.805], [0.383, 5.721, 19.058], [7.456, 2.595, 16.892], [7.563, 4.771, 10.78], [5.268, 1.453, 15.021], [3.967, 9.029, 19.12], [5.785, 0.771, 13.526], [5.904, 9.089, 17.784], [1.88, 9.901, 16.811], [4.207, 7.464, 16.821], [2.099, 8.567, 20.823], [7.437, 8.368, 17.201], [1.796, 2.183, 14.699], [9.537, 5.823, 17.076], [0.428, 6.852, 17.369]]}, "structure_after_r2SCAN": {"cell_angstrom": [10.5, 10.5, 30.0], "elements": "Si O O Si Si O O O O Si O O O Si O Si O Si O O O O Si O Si Si Si Si O O Si O O O Si Si Si Si O O O O Si O O O Si O O O O O O O O Si O O O O O O O O O Si O Si O Si O Si O O O Hf O O Hf O Hf Hf Hf O O Hf Hf O Hf O O O Hf O Hf O O O O O Hf Hf O O Hf O Hf O O O O O O Hf Hf O O Hf O O O O O Hf O Hf O O O Hf O Hf O O O Hf Hf O O Hf O O O O O O O O O Ce Ge O Ge O O Ge O Ge O O O O Ce O Ge O O Ge", "tags": "011110101110101011011100011100110011010010000101001111111101111000100001212211212121211222211211112122212211112111122122121122222212211212112121111111111111111111111111", "positions_angstrom": [[6.169, 8.598, 8.842], [0.619, 1.586, 12.494], [9.803, 3.279, 9.767], [9.55, 1.62, 12.1], [6.353, 4.722, 11.848], [3.147, 6.063, 7.083], [3.967, 0.386, 15.628], [7.966, 6.501, 6.34], [5.395, 8.214, 10.19], [5.931, 9.241, 19.291], [2.702, 6.324, 14.009], [3.481, 0.656, 8.503], [7.029, 4.639, 13.338], [1.668, 5.991, 7.773], [9.073, 1.118, 16.375], [1.436, 3.488, 6.474], [10.631, 10.013, 15.173], [1.865, 2.427, 13.138], [7.749, 8.847, 9.034], [1.578, 6.598, 11.852], [5.033, 1.252, 10.53], [8.018, 9.412, 14.822], [9.06, 3.06, 6.82], [9.16, 4.525, 7.464], [2.323, 1.757, 8.69], [9.164, 4.215, 10.882], [3.347, 7.812, 13.762], [0.694, 6.714, 10.482], [2.502, 4.258, 5.461], [5.231, 5.897, 5.683], [9.328, 8.368, 9.051], [6.913, 8.55, 12.355], [0.892, 1.212, 9.212], [1.892, 6.64, 9.253], [5.563, 7.803, 11.712], [1.447, 5.636, 13.164], [6.396, 6.218, 6.827], [9.133, -0.343, 15.75], [6.425, 4.864, 7.764], [9.197, 1.808, 7.853], [5.764, 6.225, 11.806], [5.918, 7.503, 7.683], [6.14, 3.351, 7.187], [2.119, 2.193, 7.138], [5.834, 2.175, 8.257], [3.022, 2.792, 9.832], [3.899, 4.96, 6.11], [0.632, 7.506, 15.882], [10.445, 3.09, 5.879], [4.702, 3.563, 6.438], [5.082, 2.724, 14.665], [3.242, 2.036, 12.368], [10.145, 5.484, 10.869], [2.137, 8.856, 14.112], [4.148, 8.164, 12.423], [4.102, 2.493, 11.052], [5.122, 3.708, 11.483], [9.203, 0.989, 10.634], [7.493, 2.953, 6.305], [4.439, 8.068, 14.947], [6.529, 0.876, 16.265], [10.093, 9.407, 8.158], [1.739, 4.046, 12.973], [9.209, 6.753, 8.671], [0.376, 6.528, 6.852], [5.028, 0.92, 8.921], [10.281, 8.069, 10.419], [9.854, 1.72, 9.335], [5.696, 10.062, 8.421], [9.309, 6.097, 7.223], [1.32, 4.409, 7.834], [1.277, 8.912, 15.468], [7.713, 9.434, 22.619], [5.503, 0.205, 19.979], [2.459, 1.699, 24.384], [5.963, 3.07, 22.909], [2.368, 5.808, 17.321], [9.433, 0.268, 20.64], [4.215, 5.654, 24.012], [2.682, 5.539, 20.282], [2.463, 3.069, 22.911], [2.339, 9.464, 19.003], [9.462, 8.32, 22.912], [7.549, 9.939, 19.287], [5.966, 4.508, 24.435], [7.674, 1.26, 20.308], [0.827, 6.586, 20.416], [7.711, 6.908, 22.428], [0.715, 5.655, 24.012], [0.71, 6.907, 22.427], [9.463, 6.95, 24.385], [6.149, 8.123, 20.558], [2.444, 1.173, 16.415], [5.965, 9.759, 24.434], [2.391, 4.086, 18.676], [4.804, 5.242, 15.67], [9.506, 5.441, 20.63], [9.438, 2.785, 20.665], [2.46, 6.949, 24.387], [2.359, 0.199, 20.65], [2.462, 8.319, 22.913], [7.715, 5.655, 24.011], [4.208, 6.907, 22.428], [9.184, 3.222, 12.236], [0.713, 0.406, 24.009], [0.713, 9.433, 22.621], [0.653, 1.46, 20.272], [5.936, 5.556, 20.767], [0.548, -0.064, 18.808], [0.722, 7.747, 18.646], [0.709, 1.657, 22.425], [4.773, 5.746, 18.579], [10.488, 5.702, 13.89], [9.51, 4.075, 18.98], [7.791, 6.447, 20.394], [9.463, 9.758, 24.435], [4.206, 1.657, 22.426], [5.902, 4.121, 19.234], [0.715, 4.184, 22.622], [2.464, 9.758, 24.436], [2.244, 2.794, 20.754], [5.96, 1.7, 24.38], [5.973, 3.258, 17.323], [4.26, 6.783, 20.294], [2.466, 4.507, 24.437], [4.213, 0.406, 24.01], [9.46, 1.7, 24.381], [4.213, 4.184, 22.622], [5.961, 6.95, 24.383], [9.463, 3.071, 22.909], [8.195, 3.517, 15.91], [7.714, 0.407, 24.008], [4.212, 9.433, 22.622], [8.032, 2.29, 18.56], [4.111, 3.216, 19.26], [5.962, 8.321, 22.911], [3.924, 1.497, 20.25], [7.708, 1.659, 22.425], [6.131, 2.689, 20.728], [9.471, 9.238, 19.23], [9.464, 4.509, 24.435], [9.57, 8.005, 20.816], [7.714, 4.186, 22.619], [3.2, 0.76, 18.406], [0.765, 2.736, 18.578], [7.703, 4.945, 18.945], [7.212, 6.746, 15.992], [9.004, 9.111, 17.058], [3.16, 3.116, 16.864], [8.553, 5.186, 14.706], [4.718, 3.61, 16.109], [8.632, 0.677, 13.07], [7.389, 9.953, 13.255], [8.33, 7.451, 18.716], [0.685, 5.178, 18.99], [7.631, 2.146, 16.784], [7.586, 4.596, 10.775], [5.396, 1.031, 14.93], [4.251, 8.549, 19.053], [5.876, 0.294, 13.461], [6.171, 8.632, 17.71], [2.101, 9.502, 16.775], [4.504, 7.005, 16.684], [2.378, 8.042, 20.727], [7.686, 7.892, 17.132], [1.886, 1.978, 14.709], [9.806, 5.392, 17.026], [0.703, 6.415, 17.253]]}, "run_times": ["melt and quench of 2 cells with the learned potential PET-MAD, 64 runs (168 atoms): 2,099 to 6,248 s each on 4 vCPUs (AMD EPYC, Intel Xeon).", "r²SCAN relaxation, 127 runs (168 atoms): 336 to 10,335 s each on 16 vCPUs (AMD EPYC, Intel Xeon).", "HSE06 single point, 4 runs (168 atoms): 605 to 1,280 s each on 16 vCPUs (AMD EPYC, Intel Xeon)."]}